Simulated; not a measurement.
{"formula": "Li2FeP2O7", "space_group": "P2_1", "property": "magnetic ground state among collinear orders", "method": {"name": "r²SCAN+U (U = 2.5 eV on Fe)", "program": "dft", "known_error": "On oxides and halides with a U in our tests, it told rightly whether a magnet has a net moment or is an antiferromagnet in 158 of 184, missed measured ordered moments by 0.3 μB on average, and gave an order to 10 of 11 that really have none. Its competing phases and elements may have used any of our builds. Put on one zero, their energies agreed within 0.13 meV per atom in nine of ten, but about one magnetic run in fifty ended in another state."}, "notes": ["The moments are spins alone, and a site's is that within a sphere whose radius is about 0.4 of its atom's shortest bond.", "In our tests on oxides, the gap in r²SCAN with a U missed measured ones by 0.5 eV on average, and was about as often too wide as too narrow."], "caution": "Some of these results are doubtful; see the notes after them.", "values": {"magnetic_order": "antiferromagnetic", "kind_of_order_is_decided_in_this_method": true, "net_moment_μB_per_formula_unit": 0.0, "site_moments_μB": {"Fe": [3.46, -3.46]}, "list_of_orders": [{"order": "the ground state's order (spins opposed in none of the Fe–Fe pairs at 5.05 Å, all at 5.18 Å, all at 5.78 Å and none at 7.08 Å)", "energy_meV_per_magnetic_atom": -2.5}, {"order": "spins opposed in all of the Fe–Fe pairs at 5.05 Å, none at 5.18 Å, none at 5.78 Å and all at 7.08 Å", "energy_meV_per_magnetic_atom": -2.0}, {"order": "spins opposed in none of the Fe–Fe pairs at 5.05 Å, none at 5.18 Å, all at 5.78 Å and all at 7.08 Å", "energy_meV_per_magnetic_atom": -1.6}, {"order": "spins opposed in all of the Fe–Fe pairs at 5.05 Å, none at 5.18 Å, all at 5.78 Å and none at 7.08 Å", "energy_meV_per_magnetic_atom": -1.6}, {"order": "parallel spins", "energy_meV_per_magnetic_atom": 0}]}, "structure": {"cell": {"a": 5.045, "b": 8.256, "c": 7.08, "beta": 109.83}, "sites": [["Li", "2a", 0.1694, 0, 0.1485], ["Li", "2a", 0.289, 0.6795, 0.6023], ["Fe", "2a", 0.2046, 0.3555, 0.2233], ["P", "2a", 0.2021, 0.0569, 0.5808], ["P", "2a", 0.3956, 0.6662, 0.0232], ["O", "2a", 0.0776, 0.53, 0.3865], ["O", "2a", 0.1405, 0.1503, 0.3844], ["O", "2a", 0.2122, 0.8155, 0.9959], ["O", "2a", 0.2301, 0.5101, 0.0048], ["O", "2a", 0.3669, 0.9031, 0.584], ["O", "2a", 0.3878, 0.1792, 0.7501], ["O", "2a", 0.4335, 0.1635, 0.1188]], "relaxed_in": "r²SCAN+U (U = 2.5 eV on Fe)", "starting_structure": "a calculated one from the Materials Project"}, "ground_state": {"method": "r²SCAN+U", "program": "dft", "energy_above_hull_meV_per_atom": 13}, "notes_on_the_results": {"notes": ["By their coarse meshes of k-points, the list's energies can be several meV off.", "Another structure of this formula, one from the Materials Project in space group P2_1/c, lies 13 meV per atom below the crystal.", "Spins are parallel out to 5.05 Å, and opposed in all of the Fe–Fe pairs at 5.18 Å and in all at 5.78 Å. The spins form alternating (010) layers, 4.1 Å apart.", "This is the lowest state found from 13 collinear starts. The list's distances and energies, per Fe, are from rougher runs with fewer k-points, on the structure relaxed from parallel spins. With the full k-points, and relaxed only where that promised a gain, this state lies 2.5 meV per Fe below parallel spins. Relaxing this order promised next to no gain, so its structure is the one to which the parallel start relaxed. The list leaves out further states, from −1.3 up.", "The electrons with a U may settle in several states, and this is the lowest that a search found in this cell."]}}